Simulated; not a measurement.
{"formula": "Sr2CaPN", "space_group": "P4/mmm", "property": "Seebeck coefficient against doping and temperature", "of": {"carriers": "electrons"}, "method": {"name": "Boltzmann equation at a constant relaxation time, on HSE06's bands with spin–orbit coupling, as our own script fitted them to its levels and r²SCAN's", "program": "The DFT code and BoltzTraP2 26.3.1", "known_error": "In our tests on 16 doped crystals with gaps under 1 eV in r²SCAN, it missed 66 measured coefficients by 20 μV/K in the median, and nine in ten by under 70."}, "notes": ["BoltzTraP2 interpolated the bands from 91 k-points that symmetry leaves distinct, and misses further points near the edges by about 1 meV.", "Each mass is that of one parabolic band with as many electrons and the same conductivity or Seebeck coefficient.", "The values without an axis are for grains of all orientations side by side.", "While one sign of carrier conducts, the coefficient depends on how the relaxation time changes with energy, and not on its length. The second set of values has scattering in proportion to the density of states, which in doped crystals missed measurements by more, nearly always falling short, and sometimes had the wrong sign.", "Doping only moves the Fermi level in the static crystal's bands, which is crude at 10²¹ per cm³. Phonon drag and polarons are left out, and whether the crystal can be so doped or so heated isn't calculated."], "caution": "Some of these results are doubtful; see the notes after them.", "structure": {"cell": {"a": 5.053, "c": 4.723}, "sites": [["Sr", "2e", 0, 0.5, 0.5], ["Ca", "1a", 0, 0, 0], ["P", "1c", 0.5, 0.5, 0], ["N", "1b", 0, 0, 0.5]], "relaxed_in": "r²SCAN", "starting_structure": "a calculated one from the Alexandria database"}, "values": {"net_doping_per_cm3": [1e+18, 1e+19, 1e+20, 1e+21], "seebeck_coefficient_microvolt_per_K": {"300 K": [-315, -138, -42, null], "600 K": [-411, -222, -88, null], "900 K": [-477, -286, -135, null]}, "seebeck_coefficient_with_scattering_by_density_of_states_microvolt_per_K": {"300 K": [-260, -90, -9, null], "600 K": [-347, -159, -26, null], "900 K": [-401, -209, -53, null]}, "seebeck_coefficient_by_axis_microvolt_per_K": {"a": {"300 K": [-314, -136, -39, null], "600 K": [-408, -219, -83, null], "900 K": [-472, -281, -129, null]}, "c": {"300 K": [-320, -145, -52, null], "600 K": [-426, -239, -105, null], "900 K": [-499, -310, -156, null]}}, "conductivity_over_relaxation_time_1e18_per_ohm_m_s": {"300 K": [0.11, 1.1, 7.6, null], "600 K": [0.099, 0.95, 7.2, null], "900 K": [0.086, 0.83, 6.9, null]}, "conductivity_over_relaxation_time_by_axis_1e18_per_ohm_m_s": {"a": {"300 K": [0.14, 1.3, 8.9, null], "600 K": [0.12, 1.2, 8.5, null], "900 K": [0.1, 1.0, 8.0, null]}, "c": {"300 K": [0.056, 0.54, 4.8, null], "600 K": [0.052, 0.51, 4.7, null], "900 K": [0.05, 0.49, 4.6, null]}}, "undoped_seebeck_coefficient_microvolt_per_K": {"600 K": -248, "900 K": -148}, "undoped_seebeck_coefficient_with_scattering_by_density_of_states_microvolt_per_K": {"600 K": -727, "900 K": -502}, "undoped_seebeck_coefficient_by_axis_microvolt_per_K": {"a": {"600 K": -300, "900 K": -184}, "c": {"600 K": -49, "900 K": -22}}, "undoped_conductivity_over_relaxation_time_1e18_per_ohm_m_s": {"600 K": 0.00011, "900 K": 0.0062}, "undoped_conductivity_over_relaxation_time_by_axis_1e18_per_ohm_m_s": {"a": {"600 K": 0.00013, "900 K": 0.0073}, "c": {"600 K": 6.6e-05, "900 K": 0.0041}}, "undoped_carriers_of_each_sign_per_cm3": {"600 K": 690000000000000.0, "900 K": 4.6e+16}, "fermi_level_above_the_conduction_band_bottom_eV": {"300 K": [-0.03, 0.05, 0.25, null], "600 K": [-0.12, 0.01, 0.23, null], "900 K": [-0.24, -0.05, 0.2, null]}, "conductivity_mass_in_electron_masses": {"300 K": [0.25, 0.26, 0.37, null], "600 K": [0.29, 0.3, 0.39, null], "900 K": [0.33, 0.34, 0.41, null]}, "seebeck_mass_in_electron_masses": {"300 K": [0.25, 0.25, 0.3, null], "600 K": [0.26, 0.27, 0.33, null], "900 K": [0.3, 0.3, 0.38, null]}, "highest_power_factor_over_relaxation_time_1e10_W_per_m_K2_s": {"300 K": 2.8, "600 K": 10, "900 K": 21}, "doping_at_that_power_factor_per_cm3": {"300 K": 5e+20, "600 K": 5e+20, "900 K": 5e+20}, "seebeck_coefficient_at_that_power_factor_microvolt_per_K": {"300 K": -33, "600 K": -63, "900 K": -87}, "with_a_coefficient_of_at_least_100_microvolt_per_K": {"highest_power_factor_over_relaxation_time_1e10_W_per_m_K2_s": {"300 K": 2.0, "600 K": 5.6, "900 K": 18}, "doping_at_that_power_factor_per_cm3": {"300 K": 1e+19, "600 K": 4e+19, "900 K": 3e+20}, "seebeck_coefficient_at_that_power_factor_microvolt_per_K": {"300 K": -140, "600 K": -127, "900 K": -101}}, "gap_of_these_bands_eV": 1.06}, "ground_state": {"method": "r²SCAN", "program": "dft", "energy_above_hull_meV_per_atom": 64, "magnetic_order": "none"}, "notes_on_the_results": {"notes": ["The bands are r²SCAN's, corrected by a fit to HSE06's own levels at 78 k-points. Near the edges the fit misses a point that is left out of it by about 7 meV, on average.", "The bands have a gap of 1.06 eV, against a gap of 0.66 eV in r²SCAN with spin–orbit coupling.", "Within 0.3 eV of their bottom, the conduction bands have minima at Γ (one valley). Near the valence band's top the fit misses one of HSE06's own levels by 36 meV.", "The undoped values hang on the gap, and the coefficient above all on the assumption that electrons and holes have the same relaxation time. At 600 and 900 K they hold only for a perfect crystal, since a real one's defects can outnumber so few carriers. At 600 K the coefficient can be tens of μV/K off, since the sums count no state over 18 kT from the Fermi level. At 300 K the gap is too wide for the sums to give them.", "A null Seebeck coefficient at one doping is where the Fermi level would lie over 0.5 eV beyond the gap, which wasn't calculated.", "The highest power factor is sought among the dopings of 10¹⁷ to 10²¹ per cm³ that give the coefficient the carriers' own sign, and leave the Fermi level within 0.5 eV of the gap. At 300, 600 and 900 K it is still rising at one of those limits. At 300, 600 and 900 K its coefficient is under 100 μV/K in size, so the carriers' own conduction of heat would leave a poor thermoelectric.", "The remaining notes are on the crystal's structure and ground state.", "At its size, the gap in r²SCAN is typically 20 to 40% too narrow, by our tests, and can be under half the real one."]}, "run_times": {"this_property": ["r²SCAN+SOC single point with band energies (5 atoms, 150 k-points, bands at 45 k-points): 9 s on 16 vCPUs (Intel Xeon).", "r²SCAN+SOC single point with band energies, 5 runs (5 atoms, 150 k-points): from 12 s (bands at 4 k-points) to 46 s (bands at 40 k-points) on 4 vCPUs (Intel Xeon), summing to 2.2 min.", "Gaussian-process model of a hybrid's correction to the bands, 4 runs: 1 to 2 s each on 4 vCPUs (Intel Xeon), summing to 7 s.", "HSE06+SOC single point with band energies, 3 runs (5 atoms, 54 k-points, light settings): from 15 s (bands at 18 k-points) to 60 s (bands at 28 k-points) on 16 vCPUs, summing to 96 s.", "BoltzTraP2, band interpolation and Boltzmann transport (5 atoms, 10 bands, 91 irreducible k-points): 9 s on 4 vCPUs (Intel Xeon).", "BoltzTraP2, band interpolation and search for valleys (5 atoms, 10 bands, 91 irreducible k-points): 9 s on 4 vCPUs (Intel Xeon).", "Together these used 38 vCPU-minutes."]}}